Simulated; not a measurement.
{"formula": "HfZr14Ta", "space_group": "Amm2", "property": "Bader charges", "method": {"name": "r²SCAN, with Bader's analysis of the density", "program": "our DFT code", "known_error": "In our tests on over 100 crystals, our DFT code's and VASP's mean charges of an element differed by 0.01 e in the median, and by about 0.3 e at most, in perchlorates, where our DFT code's match a calculation with all the electrons."}, "notes": ["Sites are numbered by element in the order of the structure's list, and are given only where an element's atoms differ by 0.05 e or more.", "A Bader charge is not an oxidation state: in a salt it's usually smaller, and in an alloy it also counts how the atoms share the space.", "Our own script averages the atoms' charges, and gives any maximum of the density on a bond between two like atoms of a non-metal or metalloid to those atoms.", "Electrons between the atoms, as in an electride, count as an atom's unless the density has a maximum there.", "The values leave out spin–orbit coupling."], "structure": {"cell": {"a": 9.633, "b": 7.942, "c": 9.613}, "sites": [["Hf", "2a", 0, 0, 0], ["Zr", "2b", 0.5, 0, 0.0072], ["Zr", "2b", 0.5, 0, 0.5669], ["Zr", "4c", 0.2289, 0, 0.2304], ["Zr", "4c", 0.2666, 0, 0.7807], ["Zr", "4d", 0, 0.2124, 0.7292], ["Zr", "4e", 0.5, 0.2083, 0.2814], ["Zr", "8f", 0.2424, 0.2152, 0.5043], ["Ta", "2a", 0, 0, 0.443]], "relaxed_in": "r²SCAN", "starting_structure": "a calculated one from the Alexandria database"}, "values": {"mean_charges_e": {"Hf": -0.14, "Zr": 0.15, "Ta": -1.98}, "charges_of_unlike_sites_e": {"Zr1": 0.21, "Zr2": -0.6, "Zr3": 0.13, "Zr4": -0.04, "Zr5": 0.44, "Zr6": 0.03, "Zr7": 0.35}, "mean_basin_volumes_Å3": {"Hf": 24.1, "Zr": 22.3, "Ta": 31.6}}, "ground_state": {"method": "r²SCAN", "program": "our DFT code", "energy_above_hull_meV_per_atom": 90, "magnetic_order": "none"}, "run_times": {"this_property": ["Our DFT code, r²SCAN single point with Bader charges (16 atoms, 240 k-points): 39 s on 16 vCPUs (AMD EPYC)."]}}